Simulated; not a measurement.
{"formula": "BaPbO3", "space_group": "Pm-3m", "property": "optical response and colour of a metal", "method": {"name": "r²SCAN", "program": "dft", "known_error": "In our tests on 21 metals, its reflectance near 633 nm missed the measured one by 4 percentage points in the median, but by 19 to 28 in copper, TiN and AuAl₂, and in an earlier test by 38 in VN."}, "notes": ["The spectrum is that of independent particles, without local fields or spin–orbit coupling. The free electrons' damping isn't calculated, but taken as 0.1 eV. The transitions between bands are smeared by 0.1 eV, and their lifetimes, which would smooth peaks and dips, are left out.", "A reflectance is a flat surface's at normal incidence, and the colour is that of its mirror reflection in daylight. They and ε are means over polarisations. The film is free-standing and has that mean ε, and the sunlight is AM1.5G. The sphere is far smaller than the wavelength, and a value for a range is a mean over photon energy.", "The lowest plasmon is taken as the first energy at which ε₁ rises through zero with an ε₂ under 2, or under 5 if that zero is sharp. The strongest peak of energy loss can lie far higher."], "values": {"unscreened_plasma_energy_of_free_electrons_eV": 1.38, "lowest_plasmon_eV": 0.51, "interband_onset_eV": 0.65, "width_of_clear_window_above_plasmon_eV": 0.14, "reflectance_percent": {"450 nm": 15, "550 nm": 15, "633 nm": 15, "650 nm": 15}, "permittivity_at_633_nm": {"ε1": 4.5, "ε2": 1.9}, "interband_ε2": {"0.5 eV": 0.36, "0.75 eV": 2.2, "1 eV": 2.5, "1.25 eV": 2.2, "1.5 eV": 1.9, "2 eV": 1.9, "3 eV": 1.6, "5 eV": 4.7}, "colour_CIELAB": {"L*": 46, "a*": 0, "b*": 0, "C*": 0}, "sunlight_absorbed_by_an_opaque_piece_percent": 84, "daylight_through_a_10_nm_film_percent": 80, "absorption_of_a_small_sphere_in_water_um2_per_um3": {"400 to 700 nm": 6.4, "700 to 1350 nm": 4.7}, "mean_interband_ε2_from_800_to_2500_nm": 2.0}, "structure": {"cell": {"a": 4.292}, "sites": [["Ba", "1a", 0, 0, 0], ["Pb", "1b", 0.5, 0.5, 0.5], ["O", "3c", 0, 0.5, 0.5]], "relaxed_in": "r²SCAN", "starting_structure": "a calculated one from the Materials Project"}, "ground_state": {"method": "r²SCAN", "program": "dft", "energy_above_hull_meV_per_atom": 19, "magnetic_order": "none"}, "notes_on_the_results": {"notes": ["With the transitions between bands, the lowest plasmon lies at 0.51 eV, where the mean ε₁ rises through zero and ε₂, with the free electrons' part, is 1.8.", "Up to 8 eV, the mean ε₂ of the transitions between bands has local peaks of 2.7 at 0.9 eV, 5.1 at 5.4 eV and 4.9 at 7.6 eV. It first reaches 1 at 0.65 eV. It stays under 1 from the plasmon up to 0.65 eV, which is a clear window of 0.14 eV.", "The absorption of a small sphere of it in water has no strong, clear peak between 0.5 and 5 eV, but rises to 26 μm² per μm³ by 5 eV. The sphere's plasmon needs ε₁ near −3.5 and a small ε₂.", "The remaining notes are on the crystal's structure and ground state.", "The crystal lies 19 meV per atom above another structure of this formula, a measured one (COD 1528128) in space group Imma."]}, "run_times": {"this_property": ["r²SCAN single point with independent-particle optics (5 atoms, 686 k-points, 30 empty bands): 5.2 min on 4 vCPUs (AMD EPYC)."]}}